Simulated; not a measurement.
{"formula": "MgSeO3", "space_group": "Pnma", "property": "point defect", "of": {"defect": "Li on Mg's site"}, "method": {"name": "HSE06 supercell at one k-point, with the atoms held where r²SCAN left them after a search in PBEsol, and corrected for its size", "program": "VASP 6.6.1, with our DFT code for the band gap and the permittivities, and pydefect 0.10.1 for the correction", "known_error": "Only two deep acceptors' levels were checked, which were 0.06 and 0.13 eV deeper than measured; it binds localised holes less deeply than our study in r²SCAN, by up to 2 eV in the widest gaps."}, "notes": ["Charges from +3 to −1 were calculated, in a supercell of 80 atoms whose images lie 10.0 Å apart. There, at one mean-value k-point, away from Γ, VASP relaxed 16 defect structures with PBEsol, and then, with r²SCAN, the best at each charge that the defect held. A relaxation stops, often at its first step in the second functional, once it is predicted to gain under 4 meV more in the first or 8 meV in the second, and that gain is counted. One that runs out of steps may have up to 50 meV left. The size correction (after Kumagai and Oba) uses a static permittivity of 7.2 to 10.6 by axis.", "Only the nearest neighbours are listed, so longer bonds may be left out.", "The remaining notes are on the crystal's structure and ground state.", "A real form can lie above another if it is made at high pressure or temperature. DFT can also misrank two forms, as r²SCAN puts rutile above anatase, and hcp Co above bcc.", "The gap in r²SCAN is typically 20 to 30% too narrow, by our tests."], "caution": "Some of these results are doubtful; see the notes after them.", "structure": {"cell": {"a": 5.933, "b": 7.663, "c": 5.004}, "sites": [["Mg", "4a", 0, 0, 0], ["Se", "4c", 0.0224, 0.25, 0.4819], ["O", "4c", 0.0691, 0.25, 0.8208], ["O", "8d", 0.1825, 0.0787, 0.3619]], "relaxed_in": "r²SCAN", "starting_structure": "a calculated one from the Materials Project"}, "values": {"host_band_gap_eV": 5.61, "stable_charges": [0, -1], "further_charges_may_be_stable": true, "transition_levels": [{"charges": "0/-1", "above_valence_band_eV": null, "below_conduction_band_eV": null}]}, "ground_state": {"method": "r²SCAN", "program": "our DFT code", "energy_above_hull_meV_per_atom": 37, "magnetic_order": "none"}, "notes_on_the_results": {"notes": ["VASP then ran HSE06 on two of the defect's structures and on the perfect cell, with the atoms held. Those are the states that were stable in r²SCAN or might become so, and the hybrid hasn't tested any other charge. The valence-band top is the perfect cell's highest level, moved by r²SCAN's step from its k-point to the true top, and the gap of 5.6 eV is HSE06's by our DFT code.", "As the Fermi level rises through the gap, the defect's charge goes from 0 to −1. (0/−1) isn't settled: at a charge of 0, the study in r²SCAN, with self-interaction taken out, traps its hole, and the hybrid binds it less than that study does, and by under 0.6 eV if at all, on a structure from that study. It isn't known whether the defect can turn positive.", "Counting from the valence-band top, the study from r²SCAN's energies, in the same gap, has (0/−1) at 1.02 eV. That study's energy at a charge of 0 isn't plain r²SCAN's, whose self-interaction tends to spread a carrier. The trapped hole's energy is taken from its orbital, as calculated in the same structure without that carrier.", "At a charge of −1, it has 6 O at 2.13 to 2.33 Å, where Mg had 6 O at 2.09 to 2.19 Å.", "With self-interaction taken out, the study in r²SCAN traps a hole 1.02 eV from the valence-band top, at a charge of 0. Methods can differ by half an eV or more on such a carrier, even on one structure.", "These further numbers aren't settled. A state at a charge of 0 isn't counted, since a carrier is bound less than in r²SCAN with its self-interaction taken out. If it is counted, then by HSE06's own states, at 0 and −1, (0/−1) lies 0.42 eV above the valence-band top.", "No starting structure put a second hole into the first one's distortion, so a state with two may lie lower than any here, which would deepen its level or add one.", "HSE06 often makes so wide a gap too narrow, by a few tenths of an eV or, in the widest, by over 2 eV, so levels may lie further from one edge or both than is given, and one just inside the true gap may be missed.", "The remaining notes are on the crystal's structure and ground state.", "The crystal lies 37 meV per atom above another structure of this formula, one built by analogy with a form of NiSeO₃, in space group C2/c."]}, "run_times": {"this_property": ["Our DFT code, r²SCAN single point (20 atoms, 54 k-points): 10 s on 4 vCPUs (AMD EPYC).", "Our DFT code, HSE06 single point with band energies (20 atoms, 24 k-points, bands at 2 k-points): 53 s on 16 vCPUs (AMD EPYC).", "Our DFT code, r²SCAN single point with band energies (20 atoms, 96 k-points, bands at 4 k-points): 14 s on 4 vCPUs (AMD EPYC).", "Our DFT code, r²SCAN DFPT Γ-point phonons, permittivity and Born charges with their ground state (20 atoms, 54 k-points, further k-points of its own for the field's response): 34 s on 16 vCPUs (AMD EPYC).", "pydefect, finite-size charge corrections, 26 runs: 2 to 3 s each on 4 vCPUs, summing to 56 s.", "Its runs, timed or not, include those on the perfect crystal, and the semilocal search for the defect's structures."]}}